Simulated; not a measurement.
{"formula": "GaH2(BH4)", "space_group": "C2/c", "property": "orbital make-up of the electronic states", "method": {"name": "r²SCAN+rVV10, with Löwdin's projections of the states", "program": "our DFT code", "known_error": "In our tests on 61 crystals, our DFT code and VASP agreed within 0.05 eV on a centre and 1 point on a share nine times in ten, but another choice of orbitals often changes a share by 10 to 60% of itself, and typically moves a centre by 0.1 eV, or by 0.3 for an early metal's d and 0.7 for a metal's p."}, "notes": ["Our DFT code projects the states on free atoms' orbitals, made orthogonal by Löwdin's method, and our own script averages over energy, so counts and shares are approximate.", "A shell's centre is the mean energy of the middle 80% of its filled states, over all its element's atoms, and its marks are the means around their 10% and 90% points. Its count includes its share of the bonds, so a formally empty shell has one too.", "Energies are from the valence-band top, and states are counted down to −12 eV, or −17 for Ga 4s, Ga 4p and B 2p. A shell may have gaps between its marks, so its centre is a mean and needn't be a level. Weight in a distant band can pull a mark far out, and the centre too.", "The shares of the highest filled and the lowest empty state are means over any states that are degenerate with them. Those within 0.3 eV can differ, since a flatter band nearby can outweigh that state.", "The rest of the states lies in shells that aren't named, such as most elements' outer s, or in no orbital, as between the atoms.", "The remaining notes are on the crystal's structure and ground state.", "The gap in r²SCAN+rVV10 is typically 20 to 30% too narrow, by our tests."], "values": {"filled_shells": {"Ga 4s": {"electrons_per_atom": 1.0, "centre_eV": -4.78, "lower_mark_eV": -8.4, "upper_mark_eV": -1.1}, "Ga 4p": {"electrons_per_atom": 1.5, "centre_eV": -1.87, "lower_mark_eV": -6.1, "upper_mark_eV": -0.4}, "B 2p": {"electrons_per_atom": 2.7, "centre_eV": -2.2, "lower_mark_eV": -4.7, "upper_mark_eV": -0.8}, "H 1s": {"electrons_per_atom": 1.0, "centre_eV": -2.65, "lower_mark_eV": -7.8, "upper_mark_eV": -0.5}}, "shares_within_0.3_eV_of_the_valence_band_top_percent": {"H 1s": 59, "B 2p": 17, "Ga 4p": 16, "Ga 4s": 5, "the rest": 2}, "shares_within_0.3_eV_of_the_conduction_band_bottom_percent": {"Ga 4p": 31, "Ga 4s": 27, "H 1s": 17, "B 2p": 14, "the rest": 11}, "shares_of_the_highest_filled_state_percent": {"H 1s": 58, "B 2p": 21, "Ga 4p": 11, "Ga 4s": 7, "the rest": 2}, "shares_of_the_lowest_empty_state_percent": {"Ga 4s": 41, "H 1s": 32, "Ga 4p": 13, "B 2p": 6, "the rest": 7}}, "structure": {"cell": {"a": 13.417, "b": 8.726, "c": 9.787, "beta": 125.21}, "sites": [["Ga", "4e", 0, 0.189, 0.25], ["Ga", "8f", 0.1909, 0.384, 0.7859], ["B", "4e", 0, 0.6695, 0.25], ["B", "8f", 0.1524, 0.0667, 0.513], ["H", "8f", 0.0141, 0.2524, 0.6602], ["H", "8f", 0.0762, 0.0121, 0.3715], ["H", "8f", 0.0806, 0.2523, 0.1992], ["H", "8f", 0.0838, 0.4204, 0.8467], ["H", "8f", 0.1273, 0.0136, 0.6034], ["H", "8f", 0.1418, 0.477, 0.6268], ["H", "8f", 0.1596, 0.2048, 0.5223], ["H", "8f", 0.2401, 0.2636, 0.1288], ["H", "8f", 0.2494, 0.0243, 0.536]], "relaxed_in": "r²SCAN+rVV10", "starting_structure": "a calculated one from the Materials Project"}, "ground_state": {"method": "r²SCAN+rVV10", "program": "our DFT code", "energy_above_hull_meV_per_atom": 63, "magnetic_order": "none"}, "run_times": {"this_property": ["Our DFT code, r²SCAN+rVV10 single point with density of states (48 atoms, 4×4×4 k-mesh, 9×9×9 k-mesh for the density of states): 74 s on 16 vCPUs (AMD EPYC)."]}}